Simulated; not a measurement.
{"formula": "SrY2Mg", "space_group": "P4mm", "property": "plasma frequency and Fermi velocity", "method": {"name": "r²SCAN", "program": "The DFT code and BoltzTraP2 26.3.1", "known_error": "In our tests on 28 metals, its plasma frequencies missed the measured ones by 13% in the median and were mostly too high, most of all in the magnets Fe and FeSn, at 1.7 and 2.6 times the measured."}, "notes": ["BoltzTraP2 interpolated the bands from 210 irreducible k-points. The sums over the Fermi surface are at 300 K, without spin–orbit coupling. The plasma frequency is Drude's, unscreened. All electrons are taken to have one mean free path λ, which isn't calculated. Correlations that make electrons heavier are left out.", "These are the figures of the magnetic order that is given, and can change much with that order.", "The remaining notes are on the crystal's structure and ground state.", "r²SCAN can give a metal moments that are too large, or that the real one lacks, and can choose the wrong order."], "caution": "The crystal's structure or ground state is in some doubt; see the notes after the results.", "structure": {"cell": {"a": 3.811, "c": 9.677}, "sites": [["Sr", "1a", 0, 0, 0], ["Y", "1a", 0, 0, 0.4452], ["Y", "1b", 0.5, 0.5, 0.6841], ["Mg", "1b", 0.5, 0.5, 0.2486]], "relaxed_in": "r²SCAN", "starting_structure": "a calculated one from the Alexandria database"}, "values": {"plasma_frequency_eV": 1.67, "rms_fermi_velocity_1e5_m_per_s": 1.96, "resistivity_times_mean_free_path_1e-16_ohm_m2": 38.0, "lowest_plasma_frequency_eV": 0.95, "highest_plasma_frequency_eV": 1.93, "resistivity_times_mean_free_path_along_best_axis_1e-16_ohm_m2": 29.5, "resistivity_times_mean_free_path_along_worst_axis_1e-16_ohm_m2": 88.3}, "ground_state": {"method": "r²SCAN", "program": "dft", "energy_above_hull_meV_per_atom": 99, "magnetic_order": "antiferromagnetic", "kind_of_order_is_decided_in_this_method": false}, "notes_on_the_results": {"notes": ["The plasma frequency is 1.93 eV in the ab plane and 0.95 along c, with a root mean square of 1.67. On their own k-mesh, these sums have 0.98 states per eV and atom at the Fermi level.", "The resistivity times λ is 29.5 × 10⁻¹⁶ Ω m² in the ab plane and 88.3 along c, with a harmonic mean of 38.0.", "The remaining notes are on the crystal's structure and ground state.", "The magnetic order is undecided, since the lowest states are too close to rank with confidence."]}, "run_times": {"this_property": ["r²SCAN single point with band energies, 5 runs (8 atoms, 784 k-points, spin-polarised): from 18 s (bands at 44 k-points) to 1.9 min (bands at 210 k-points) on 16 vCPUs, summing to 5.4 min.", "BoltzTraP2, band interpolation and Boltzmann transport, 3 runs (8 atoms): from 4 s (14 bands, 44 irreducible k-points) to 4 s (14 bands, 210 irreducible k-points) on 4 vCPUs (AMD EPYC), summing to 12 s.", "Together these used 88 vCPU-minutes."]}}